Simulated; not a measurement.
{"series": "Responses to fields and strains: Wurtzites with 8 B on cation sites, in a cell of 48 formula units, stress-free", "what_changes": "the host", "about": "These values are gathered from the members' own records, and the series may have further members that aren't given here. A pair of members is compared in the methods that have both. The methods disagree on it if two put it in opposite orders, each by more than any stated margin, and it's otherwise too close to tell if one is within that margin. Signs are counted likewise. A percentage is null where the mean size is within the margin. Agreement between methods doesn't show that they're right.", "quantities": [{"quantity": "the wurtzite phase's static permittivity along c", "methods_and_checks": [{"for": ["AlN", "Al0.67Sc0.33N"], "about": "DFT, for one domain at 0 K, from structures that the learned potential PET-MAD proposed. Each functional has its own relaxations. Against measurements, the static permittivity of stress-free cells in r²SCAN+rVV10 had errors of −35 to +15% (9 values) in AlN and its alloys."}, {"for": ["GaN", "Ga0.75Sc0.25N"], "about": "DFT, for one domain at 0 K, from structures that the learned potential PET-MAD proposed. Each functional has its own relaxations. Against measurements, the static permittivity of stress-free cells in r²SCAN+rVV10 had errors of +0 to +1% (2 values) in GaN."}], "members": [{"member": "AlN", "r²SCAN+rVV10": 10.05, "r²SCAN": 10.12, "PBEsol": 10.5, "LDA": 10.17, "HSE06": 9.84}, {"member": "GaN", "r²SCAN+rVV10": 11.84, "r²SCAN": 11.77, "PBEsol": 12.87, "LDA": 13.41, "HSE06": 11.25}, {"member": "Al0.67Sc0.33N", "r²SCAN+rVV10": 16.51, "r²SCAN": 16.55, "PBEsol": 18.04, "LDA": 17.72, "HSE06": 16.23}, {"member": "Ga0.75Sc0.25N", "r²SCAN+rVV10": 14.55, "r²SCAN": 14.62, "PBEsol": 15.38, "LDA": 15.0, "HSE06": 14.03}], "agreement": {"margin": 0.05, "all methods": {"on_each_member's_sign": {"agree": 4, "disagree": 0}, "on_each_pair's_order": {"agree": 6, "disagree": 0}}, "r²SCAN against r²SCAN+rVV10": {"on_each_member's_sign": {"agree": 4, "disagree": 0}, "on_each_pair's_order": {"agree": 6, "disagree": 0}, "mean_difference": 0.0275, "mean_absolute_difference_as_percent_of_the_mean_size": 0.5, "mean_absolute_difference_in_changes_between_members_as_percent_of_their_mean_size": 2.0}, "PBEsol against r²SCAN+rVV10": {"on_each_member's_sign": {"agree": 4, "disagree": 0}, "on_each_pair's_order": {"agree": 6, "disagree": 0}, "mean_difference": 0.96, "mean_absolute_difference_as_percent_of_the_mean_size": 7.3, "mean_absolute_difference_in_changes_between_members_as_percent_of_their_mean_size": 15.6}, "LDA against r²SCAN+rVV10": {"on_each_member's_sign": {"agree": 4, "disagree": 0}, "on_each_pair's_order": {"agree": 6, "disagree": 0}, "mean_difference": 0.837, "mean_absolute_difference_as_percent_of_the_mean_size": 6.3, "mean_absolute_difference_in_changes_between_members_as_percent_of_their_mean_size": 23.1}, "HSE06 against r²SCAN+rVV10": {"on_each_member's_sign": {"agree": 4, "disagree": 0}, "on_each_pair's_order": {"agree": 6, "disagree": 0}, "mean_difference": -0.4, "mean_absolute_difference_as_percent_of_the_mean_size": 3.0, "mean_absolute_difference_in_changes_between_members_as_percent_of_their_mean_size": 6.2}}}, {"quantity": "the wurtzite phase's e33, in C/m²", "methods_and_checks": [{"for": ["AlN", "Al0.67Sc0.33N"], "about": "DFT, for one domain at 0 K, from structures that the learned potential PET-MAD proposed. Each functional has its own relaxations. Against measurements, the constants e of stress-free cells in r²SCAN+rVV10 had errors of −13 to +24% (14 values) in AlN and its alloys."}, {"for": ["GaN", "Ga0.75Sc0.25N"], "about": "DFT, for one domain at 0 K, from structures that the learned potential PET-MAD proposed. Each functional has its own relaxations. This quantity wasn't checked against measurements in GaN."}], "members": [{"member": "AlN", "r²SCAN+rVV10": 1.18, "r²SCAN": 1.11, "PBEsol": 1.37, "LDA": 1.45, "HSE06": 1.29}, {"member": "GaN", "r²SCAN+rVV10": -0.02, "r²SCAN": 0.03, "PBEsol": -0.34, "LDA": -1.14, "HSE06": 0.17}, {"member": "Al0.67Sc0.33N", "r²SCAN+rVV10": 2.5, "r²SCAN": 2.37, "PBEsol": 2.71, "LDA": 2.87, "HSE06": 2.49}, {"member": "Ga0.75Sc0.25N", "r²SCAN+rVV10": 1.51, "r²SCAN": 1.42, "PBEsol": 1.51, "LDA": 1.59, "HSE06": 1.52}], "agreement": {"margin": 0.015, "all methods": {"on_each_member's_sign": {"agree": 3, "disagree": 1}, "on_each_pair's_order": {"agree": 6, "disagree": 0}}, "r²SCAN against r²SCAN+rVV10": {"on_each_member's_sign": {"agree": 3, "disagree": 1}, "on_each_pair's_order": {"agree": 6, "disagree": 0}, "mean_difference": -0.06, "mean_absolute_difference_as_percent_of_the_mean_size": 6.5, "mean_absolute_difference_in_changes_between_members_as_percent_of_their_mean_size": 7.1}, "PBEsol against r²SCAN+rVV10": {"on_each_member's_sign": {"agree": 4, "disagree": 0}, "on_each_pair's_order": {"agree": 6, "disagree": 0}, "mean_difference": 0.02, "mean_absolute_difference_as_percent_of_the_mean_size": 13.8, "mean_absolute_difference_in_changes_between_members_as_percent_of_their_mean_size": 22.6}, "LDA against r²SCAN+rVV10": {"on_each_member's_sign": {"agree": 4, "disagree": 0}, "on_each_pair's_order": {"agree": 6, "disagree": 0}, "mean_difference": -0.1, "mean_absolute_difference_as_percent_of_the_mean_size": 35.3, "mean_absolute_difference_in_changes_between_members_as_percent_of_their_mean_size": 59.1}, "HSE06 against r²SCAN+rVV10": {"on_each_member's_sign": {"agree": 3, "disagree": 1}, "on_each_pair's_order": {"agree": 6, "disagree": 0}, "mean_difference": 0.075, "mean_absolute_difference_as_percent_of_the_mean_size": 6.1, "mean_absolute_difference_in_changes_between_members_as_percent_of_their_mean_size": 8.9}}}, {"quantity": "the wurtzite phase's d33 with its plane clamped, in pm/V", "methods_and_checks": [{"for": ["AlN", "Al0.67Sc0.33N"], "about": "DFT, for one domain at 0 K, from structures that the learned potential PET-MAD proposed. Each functional has its own relaxations. Against measurements, the constants d of stress-free cells in r²SCAN+rVV10 had errors of −22 to +28% (9 values) in AlN and its alloys."}, {"for": ["GaN", "Ga0.75Sc0.25N"], "about": "DFT, for one domain at 0 K, from structures that the learned potential PET-MAD proposed. Each functional has its own relaxations. This quantity wasn't checked against measurements in GaN."}], "members": [{"member": "AlN", "r²SCAN+rVV10": 2.92, "r²SCAN": 2.76, "PBEsol": 3.61, "LDA": 3.64, "HSE06": 3.17}, {"member": "GaN", "r²SCAN+rVV10": -0.06, "r²SCAN": 0.07, "PBEsol": -0.95, "LDA": -3.72, "HSE06": 0.41}, {"member": "Al0.67Sc0.33N", "r²SCAN+rVV10": 12.19, "r²SCAN": 11.47, "PBEsol": 14.79, "LDA": 15.34, "HSE06": 12.14}, {"member": "Ga0.75Sc0.25N", "r²SCAN+rVV10": 5.52, "r²SCAN": 5.24, "PBEsol": 5.8, "LDA": 5.75, "HSE06": 5.54}], "agreement": {"margin": 0.05, "all methods": {"on_each_member's_sign": {"agree": 3, "disagree": 1}, "on_each_pair's_order": {"agree": 6, "disagree": 0}}, "r²SCAN against r²SCAN+rVV10": {"on_each_member's_sign": {"agree": 3, "disagree": 1}, "on_each_pair's_order": {"agree": 6, "disagree": 0}, "mean_difference": -0.257, "mean_absolute_difference_as_percent_of_the_mean_size": 6.2, "mean_absolute_difference_in_changes_between_members_as_percent_of_their_mean_size": 6.8}, "PBEsol against r²SCAN+rVV10": {"on_each_member's_sign": {"agree": 4, "disagree": 0}, "on_each_pair's_order": {"agree": 6, "disagree": 0}, "mean_difference": 0.67, "mean_absolute_difference_as_percent_of_the_mean_size": 21.6, "mean_absolute_difference_in_changes_between_members_as_percent_of_their_mean_size": 27.6}, "LDA against r²SCAN+rVV10": {"on_each_member's_sign": {"agree": 4, "disagree": 0}, "on_each_pair's_order": {"agree": 6, "disagree": 0}, "mean_difference": 0.11, "mean_absolute_difference_as_percent_of_the_mean_size": 37.5, "mean_absolute_difference_in_changes_between_members_as_percent_of_their_mean_size": 53.2}, "HSE06 against r²SCAN+rVV10": {"on_each_member's_sign": {"agree": 3, "disagree": 1}, "on_each_pair's_order": {"agree": 6, "disagree": 0}, "mean_difference": 0.173, "mean_absolute_difference_as_percent_of_the_mean_size": 3.8, "mean_absolute_difference_in_changes_between_members_as_percent_of_their_mean_size": 4.5}}}, {"quantity": "the wurtzite phase's thickness coupling kt², in %", "methods_and_checks": [{"for": ["AlN", "Al0.67Sc0.33N"], "about": "DFT, for one domain at 0 K, from structures that the learned potential PET-MAD proposed. Each functional has its own relaxations. Against measurements, the coupling of stress-free cells in r²SCAN+rVV10 had errors of −4 to +94% (7 values) in AlN and its alloys."}, {"for": ["GaN", "Ga0.75Sc0.25N"], "about": "DFT, for one domain at 0 K, from structures that the learned potential PET-MAD proposed. Each functional has its own relaxations. This quantity wasn't checked against measurements in GaN."}], "members": [{"member": "AlN", "r²SCAN+rVV10": 3.7, "r²SCAN": 3.3, "PBEsol": 5.1, "LDA": 5.5, "HSE06": 4.5}, {"member": "GaN", "r²SCAN+rVV10": 0.0, "r²SCAN": 0.0, "PBEsol": 0.3, "LDA": 3.5, "HSE06": 0.1}, {"member": "Al0.67Sc0.33N", "r²SCAN+rVV10": 17.2, "r²SCAN": 15.7, "PBEsol": 20.0, "LDA": 21.9, "HSE06": 17.4}, {"member": "Ga0.75Sc0.25N", "r²SCAN+rVV10": 6.1, "r²SCAN": 5.4, "PBEsol": 6.1, "LDA": 6.4, "HSE06": 6.3}], "agreement": {"margin": 0.15, "all methods": {"on_each_member's_sign": {"agree": 3, "disagree": 0, "too_close_to_tell": 1}, "on_each_pair's_order": {"agree": 6, "disagree": 0}}, "r²SCAN against r²SCAN+rVV10": {"on_each_member's_sign": {"agree": 3, "disagree": 0, "too_close_to_tell": 1}, "on_each_pair's_order": {"agree": 6, "disagree": 0}, "mean_difference": -0.65, "mean_absolute_difference_as_percent_of_the_mean_size": 9.6, "mean_absolute_difference_in_changes_between_members_as_percent_of_their_mean_size": 8.9}, "PBEsol against r²SCAN+rVV10": {"on_each_member's_sign": {"agree": 3, "disagree": 0, "too_close_to_tell": 1}, "on_each_pair's_order": {"agree": 6, "disagree": 0}, "mean_difference": 1.12, "mean_absolute_difference_as_percent_of_the_mean_size": 16.7, "mean_absolute_difference_in_changes_between_members_as_percent_of_their_mean_size": 17.6}, "LDA against r²SCAN+rVV10": {"on_each_member's_sign": {"agree": 3, "disagree": 0, "too_close_to_tell": 1}, "on_each_pair's_order": {"agree": 6, "disagree": 0}, "mean_difference": 2.58, "mean_absolute_difference_as_percent_of_the_mean_size": 38.1, "mean_absolute_difference_in_changes_between_members_as_percent_of_their_mean_size": 27.6}, "HSE06 against r²SCAN+rVV10": {"on_each_member's_sign": {"agree": 3, "disagree": 0, "too_close_to_tell": 1}, "on_each_pair's_order": {"agree": 6, "disagree": 0}, "mean_difference": 0.325, "mean_absolute_difference_as_percent_of_the_mean_size": 4.8, "mean_absolute_difference_in_changes_between_members_as_percent_of_their_mean_size": 3.9}}}, {"quantity": "the wurtzite phase's C33, in GPa", "methods_and_checks": [{"for": ["AlN", "Al0.67Sc0.33N"], "about": "DFT, for one domain at 0 K, from structures that the learned potential PET-MAD proposed. Each functional has its own relaxations. Against measurements, the stiffness of stress-free cells in r²SCAN+rVV10 had errors of −16 to +14% (19 values) in AlN and its alloys."}, {"for": ["GaN", "Ga0.75Sc0.25N"], "about": "DFT, for one domain at 0 K, from structures that the learned potential PET-MAD proposed. Each functional has its own relaxations. Against measurements, the stiffness of stress-free cells in r²SCAN+rVV10 had errors of −2 to +5% (5 values) in GaN."}], "members": [{"member": "AlN", "r²SCAN+rVV10": 404.0, "r²SCAN": 401.0, "PBEsol": 380.0, "LDA": 399.0, "HSE06": 407.0}, {"member": "GaN", "r²SCAN+rVV10": 396.0, "r²SCAN": 399.0, "PBEsol": 354.0, "LDA": 307.0, "HSE06": 408.0}, {"member": "Al0.67Sc0.33N", "r²SCAN+rVV10": 205.0, "r²SCAN": 207.0, "PBEsol": 183.0, "LDA": 187.0, "HSE06": 205.0}, {"member": "Ga0.75Sc0.25N", "r²SCAN+rVV10": 272.0, "r²SCAN": 271.0, "PBEsol": 261.0, "LDA": 276.0, "HSE06": 275.0}], "agreement": {"margin": 1.5, "all methods": {"on_each_member's_sign": {"agree": 4, "disagree": 0}, "on_each_pair's_order": {"agree": 5, "disagree": 0, "too_close_to_tell": 1}}, "r²SCAN against r²SCAN+rVV10": {"on_each_member's_sign": {"agree": 4, "disagree": 0}, "on_each_pair's_order": {"agree": 6, "disagree": 0}, "mean_difference": 0.25, "mean_absolute_difference_as_percent_of_the_mean_size": 0.7, "mean_absolute_difference_in_changes_between_members_as_percent_of_their_mean_size": 2.9}, "PBEsol against r²SCAN+rVV10": {"on_each_member's_sign": {"agree": 4, "disagree": 0}, "on_each_pair's_order": {"agree": 6, "disagree": 0}, "mean_difference": -24.8, "mean_absolute_difference_as_percent_of_the_mean_size": 7.8, "mean_absolute_difference_in_changes_between_members_as_percent_of_their_mean_size": 13.2}, "LDA against r²SCAN+rVV10": {"on_each_member's_sign": {"agree": 4, "disagree": 0}, "on_each_pair's_order": {"agree": 6, "disagree": 0}, "mean_difference": -27.0, "mean_absolute_difference_as_percent_of_the_mean_size": 9.1, "mean_absolute_difference_in_changes_between_members_as_percent_of_their_mean_size": 40.5}, "HSE06 against r²SCAN+rVV10": {"on_each_member's_sign": {"agree": 4, "disagree": 0}, "on_each_pair's_order": {"agree": 5, "disagree": 0, "too_close_to_tell": 1}, "mean_difference": 4.5, "mean_absolute_difference_as_percent_of_the_mean_size": 1.4, "mean_absolute_difference_in_changes_between_members_as_percent_of_their_mean_size": 5.0}}}]}